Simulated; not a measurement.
{"property": "core-level binding energies and their shifts (XPS)", "surface": "bare RuAl(110)", "species": "InCl3 (indium trichloride), after a reaction on the surface. It is split into ClIn (bonded to the surface's Ru) and 2 × Cl (bonded to the surface's Al and Ru). Within the adsorbate 2 In–Cl bonds opened.", "structure_from": "r²SCAN+rVV10 in our DFT code relaxed it, after a search with a learned potential. That search was for the whole adsorbate and met this product on the way, so other products may lie lower, and the barrier to it wasn't calculated. In that functional it lies at -4.35 eV from the clean slab and the free adsorbate.", "series": ["Core levels of the products of the adsorption of the compounds MCl3 on bare RuAl(110), changing the central atom M", "Core levels of the products of the adsorption of InCl3 on bare silicides and aluminides, changing the compound"], "slab": "The slab was cut from the bulk crystal, with 4 atomic layers. The lowest 2 are held at the bulk's places. Here its cell has 32 Ru, 32 Al, In and 3 Cl in all, on 1.00 nm², which makes 1.00 of the added species per nm².", "definition": "A binding energy is the energy that takes one electron out of that atom's core shell, with the other electrons relaxed and the nuclei held, as in the main line of an X-ray photoelectron spectrum (XPS). It counts from the Fermi level. For a shift from a gas, the clean face's work function is added. A shift is this line less the other, so that a positive one is a higher binding energy. Its initial-state part is the change in the depth of the shell's Kohn–Sham level without a hole, and its final-state part is the rest, which is negative where the hole is better screened. Satellites, multiplets and vibrations are left out.", "method": "Plane-wave PAW DFT in VASP 6.6.1, in r²SCAN, RPBE and PBEsol, all on that one structure, with a cutoff of 450 eV, real-space projectors, Gaussian smearing of 0.15 eV, a Γ-centred 3×3 mesh, and the Coulomb kernel cut off across the vacuum. The PAW files are Ru, Al_GW, In_d and Cl_GW. Each energy is the difference of two self-consistent total energies, with and without the hole (ΔSCF). The hole is spherical and has no spin, and the rest of the core is frozen. The runs have no spin. The electron goes to the Fermi level. Our own classical correction, for a charge and its mirror image with the calculated dipole, takes out the repulsion of the hole's periodic images. Charges are Bader's, from critic2, and count the hole's own. They're only a rough guide to a shift, since a hole makes its atom's basin swell, and the border between two atoms of one element moves easily. So a species' gain of Bader electrons overstates what the hole draws from the slab, most of all where its atom is bonded to the surface. A bond here is a distance within about 0.4 Å of the sum of two covalent radii.", "scale": "The calculation gives only differences, so each functional is made to match one measured line of each element, which no shift depends on: In 3d5/2 at 443.9 eV from the Fermi level in indium (as given by the X-Ray Data Booklet); Cl 2p3/2 at 207.39 eV in HCl gas (as given by Beach, 1985); Ru 3d5/2 at 280 eV from the Fermi level in ruthenium (as given by the X-Ray Data Booklet); Al 2p3/2 at 72.7 eV from the Fermi level in aluminium (as given by Preobrajenski et al., 2021).", "known_errors": "Our lab check was on faces of metals, clean and with atoms or small molecules. r²SCAN missed 19 measured shifts of the substrate's own top atoms by 0.07 eV on average, or 20% of their mean size (RPBE by 0.06 eV and PBEsol by 0.06 eV), and by 0.1 at most, and had the right sign in 15 of the 15 of 0.2 eV or more. It missed 34 binding energies by 0.20 eV on average, or 0.05% (RPBE by 0.26 eV and PBEsol by 0.27 eV), and by 0.7 at most. In a change of those from one species or surface to another it missed by 0.29 eV, or 23% of the changes' mean size. That met our own marks. It had no case like this one, with such a species on this sort of substrate, so these values' errors may be larger. The scale of In, Ru and Al is set in a metallic crystal, and carries over to other materials less well. On such scales r²SCAN's binding energies of gases were off from measurements by -0.1 to +0.1 eV for Sn, -1.2 to -0.3 eV for Ti, -1.1 to -0.3 eV for Cr, +0.3 to +0.4 eV for Fe and +0.2 to +0.9 eV for Co (at most 0.3%), and no other element was tested. A distance between such a line and another element's has that error too, and shifts between like compounds should be surer. On the molecules by which we chose the PAW files, r²SCAN's shifts differed on average from those of all-electron PySCF, whose whole core relaxes, by 0.04 eV for In (2%; 3 molecules; 0.08 eV in the final-state part alone), 0.09 eV for Cl (3%; 7 molecules; 0.03 eV in the final-state part alone), 0.34 eV for Ru (5%; 3 molecules; 0.07 eV in the final-state part alone) and 0.15 eV for Al (6%; 6 molecules; 0.09 eV in the final-state part alone). In tests on Al, Cu or Ru, a line moved by 0.02 eV on average and 0.07 at most with the holes twice as far apart, at the same coverage (6 holes, in PBEsol); by 0.01 eV on average and 0.02 at most with a finer k-mesh (6 holes, in PBEsol); by 0.04 eV on average and 0.14 at most with a cutoff of 600 eV and exact projectors (6 holes, in r²SCAN). At the top of a tall species the holes' distance moved one by 0.11 eV. No thicker slab of a metal was tested. No shift of a surface species from a free molecule was checked against measurements, and such a one also has the error of the face's vacuum level. The lines are for this coverage, and include the field of the species in the other cells. In three PBEsol tests outside metals, a quarter of the coverage moved a line by 0.14 to 0.37 eV, or 14 to 27% of the species' change to the vacuum level. A line also depends on its structure: bonds 0.02 Å shorter moved one molecule's Hf 4f by 0.22 eV.", "not_calculated": "The lines of 1 further sort of atom in or beside the species.", "substrate": {"about": "Its own lines are of a hole in a supercell of 128 atoms of the bulk crystal, at the slab's calculated lattice. The scales' crystals have lattices of their own, so even a pure metal's line can differ a little from the one that sets its scale.", "binding_energy_eV": {"Ru 3d5/2": {"r²SCAN": 278.67, "RPBE": 278.71, "PBEsol": 278.68}, "Al 2p3/2": {"r²SCAN": 71.62, "RPBE": 71.71, "PBEsol": 71.67}}, "clean_face's_work_function_eV": {"r²SCAN": 4.75, "RPBE": 4.58, "PBEsol": 4.8}, "work_function_with_the_species_in_r²SCAN_eV": 4.66}, "lines": [{"line": "In 3d5/2", "atom": "In1", "which_is": "In in ClIn, bonded to Cl, and to 2 Ru of the surface", "atoms_like_it_with_itself": 1, "bond_lengths_ang": {"Cl": [2.56], "surface Ru": [2.59, 3.24]}, "height_over_the_clean_face's_outermost_heavy_atom_ang": 2.4, "binding_energy_eV": {"r²SCAN": 443.8, "RPBE": 443.83, "PBEsol": 443.85}, "shifts": [{"from": "free InCl3's In bonded to 3 Cl", "eV": {"r²SCAN": -4.75, "RPBE": -4.64, "PBEsol": -4.51}, "initial-state_part_in_r²SCAN_eV": -1.52, "final-state_part_in_r²SCAN_eV": -3.23}], "in_r²SCAN": {"bader_charge_without_and_with_the_hole_e": [0.61, 0.73], "species'_gain_of_bader_electrons_with_the_hole": 0.88, "correction_for_the_hole's_images_already_included_eV": 0.0}}, {"line": "Cl 2p3/2", "atom": "Cl2", "which_is": "Cl, bonded to Al and 2 Ru of the surface", "atoms_like_it_with_itself": 2, "bond_lengths_ang": {"surface Al": [2.46], "surface Ru": [2.49, 2.51]}, "height_over_the_clean_face's_outermost_heavy_atom_ang": 2.0, "binding_energy_eV": {"r²SCAN": 198.81, "RPBE": 198.87, "PBEsol": 198.93}, "shifts": [{"from": "free InCl3's Cl bonded to In", "eV": {"r²SCAN": -2.37, "RPBE": -2.39, "PBEsol": -2.23}, "initial-state_part_in_r²SCAN_eV": 0.55, "final-state_part_in_r²SCAN_eV": -2.92}], "in_r²SCAN": {"bader_charge_without_and_with_the_hole_e": [-0.64, -0.11], "species'_gain_of_bader_electrons_with_the_hole": 0.59, "correction_for_the_hole's_images_already_included_eV": -0.01}}, {"line": "Cl 2p3/2", "atom": "Cl3", "which_is": "Cl in ClIn, bonded to In, and to Ru of the surface", "atoms_like_it_with_itself": 1, "bond_lengths_ang": {"In": [2.56], "surface Ru": [2.45]}, "height_over_the_clean_face's_outermost_heavy_atom_ang": 2.5, "binding_energy_eV": {"r²SCAN": 198.12, "RPBE": 198.19, "PBEsol": 198.25}, "shifts": [{"from": "free InCl3's Cl bonded to In", "eV": {"r²SCAN": -3.06, "RPBE": -3.06, "PBEsol": -2.91}, "initial-state_part_in_r²SCAN_eV": -0.23, "final-state_part_in_r²SCAN_eV": -2.83}], "in_r²SCAN": {"bader_charge_without_and_with_the_hole_e": [-0.57, -0.03], "species'_gain_of_bader_electrons_with_the_hole": 0.65, "correction_for_the_hole's_images_already_included_eV": -0.01}}, {"line": "Ru 3d5/2", "atom": "Ru4", "which_is": "surface Ru bonded to 6 Al and 4 Ru, and to 2 Cl of the species", "atoms_like_it_with_itself": 1, "bond_lengths_ang": {"Al": [2.62, 2.62, 2.63, 2.65, 2.7, 2.71], "Ru": [2.89, 2.97, 3.11, 3.12], "species Cl": [2.49, 2.51]}, "height_over_the_clean_face's_outermost_heavy_atom_ang": 0.2, "binding_energy_eV": {"r²SCAN": 278.87, "RPBE": 278.89, "PBEsol": 278.89}, "shifts": [{"from": "the substrate's own line", "eV": {"r²SCAN": 0.2, "RPBE": 0.18, "PBEsol": 0.2}, "initial-state_part_in_r²SCAN_eV": 0.38, "final-state_part_in_r²SCAN_eV": -0.18}], "in_r²SCAN": {"bader_charge_without_and_with_the_hole_e": [-1.17, -1.08], "correction_for_the_hole's_images_already_included_eV": 0.0}}, {"line": "Al 2p3/2", "atom": "Al5", "which_is": "surface Al bonded to 6 Ru and 4 Al, and to Cl of the species", "atoms_like_it_with_itself": 2, "bond_lengths_ang": {"Ru": [2.51, 2.52, 2.54, 2.58, 2.62, 2.64], "Al": [2.9, 2.94, 2.95, 2.98], "species Cl": [2.42]}, "height_over_the_clean_face's_outermost_heavy_atom_ang": -0.1, "binding_energy_eV": {"r²SCAN": 72.28, "RPBE": 72.34, "PBEsol": 72.31}, "shifts": [{"from": "the substrate's own line", "eV": {"r²SCAN": 0.66, "RPBE": 0.64, "PBEsol": 0.64}, "initial-state_part_in_r²SCAN_eV": 0.79, "final-state_part_in_r²SCAN_eV": -0.13}], "in_r²SCAN": {"bader_charge_without_and_with_the_hole_e": [1.94, 0.62], "correction_for_the_hole's_images_already_included_eV": 0.0}}, {"line": "Ru 3d5/2", "atom": "Ru6", "which_is": "surface Ru bonded to 6 Al and 4 Ru, and to Cl and In of the species", "atoms_like_it_with_itself": 1, "bond_lengths_ang": {"Al": [2.52, 2.56, 2.59, 2.62, 2.62, 2.68], "Ru": [2.91, 3.04, 3.06, 3.1], "species Cl": [2.45], "species In": [3.24]}, "height_over_the_clean_face's_outermost_heavy_atom_ang": 0.1, "binding_energy_eV": {"r²SCAN": 278.79, "RPBE": 278.83, "PBEsol": 278.82}, "shifts": [{"from": "the substrate's own line", "eV": {"r²SCAN": 0.13, "RPBE": 0.12, "PBEsol": 0.14}, "initial-state_part_in_r²SCAN_eV": 0.22, "final-state_part_in_r²SCAN_eV": -0.09}], "in_r²SCAN": {"bader_charge_without_and_with_the_hole_e": [-1.54, -1.41], "correction_for_the_hole's_images_already_included_eV": 0.0}}, {"line": "Ru 3d5/2", "atom": "Ru7", "which_is": "surface Ru bonded to 6 Al and 4 Ru, and to Cl of the species", "atoms_like_it_with_itself": 2, "bond_lengths_ang": {"Al": [2.53, 2.54, 2.57, 2.58, 2.62, 2.65], "Ru": [2.89, 2.98, 3.01, 3.09], "species Cl": [2.49]}, "height_over_the_clean_face's_outermost_heavy_atom_ang": 0.0, "binding_energy_eV": {"r²SCAN": 278.66, "RPBE": 278.7, "PBEsol": 278.68}, "shifts": [{"from": "the substrate's own line", "eV": {"r²SCAN": 0.0, "RPBE": -0.01, "PBEsol": 0.0}, "initial-state_part_in_r²SCAN_eV": 0.1, "final-state_part_in_r²SCAN_eV": -0.1}], "in_r²SCAN": {"bader_charge_without_and_with_the_hole_e": [-1.6, -1.46], "correction_for_the_hole's_images_already_included_eV": 0.0}}], "agreement_of_the_functionals": {"shifts_whose_sign_they_agree_on": 6, "shifts_whose_sign_they_disagree_on": 0, "other_shifts_within_0.1_eV_of_zero_in_one_or_more": 1, "their_mean_span": "0.09 eV, or 6% of the shifts' mean size"}, "clean_face's_top_atoms'_binding_energies_in_r²SCAN_eV": ["Ru bonded to 6 Al and 4 Ru, 0.0 Å deep: 278.53", "Al bonded to 6 Ru and 4 Al, 0.0 Å deep: 71.71", "Al bonded to 8 Ru and 6 Al, 2.1 Å deep: 71.68", "Ru bonded to 8 Al and 6 Ru, 2.1 Å deep: 278.81"], "structure": {"about": "In Å, with z along the outward normal. The atoms with lines are numbered, and the rest of the species and the slab's nearest atoms follow.", "cell_ang": [[11.907, 0.0, 0.0], [-5.954, 8.42, 0.0], [0.0, 0.0, 19.0]], "atoms": ["In1 0.00 0.00 0.00", "Cl2 -0.80 -3.26 -0.46", "Cl3 -2.56 0.11 0.10", "Ru4 0.78 -4.08 -2.23", "Al5 2.27 -6.23 -2.50", "Ru6 -2.25 0.13 -2.33", "Ru7 -2.11 -4.09 -2.41", "Cl 2.40 -4.86 -0.51", "Ru 3.75 -4.05 -2.39", "Al -0.66 -1.88 -2.49", "Ru 0.80 -6.18 -4.53", "Al -3.64 -6.10 -2.44", "Ru 3.77 -6.18 -4.54", "Al -0.68 -4.08 -4.51", "Al -3.66 -2.04 -2.48", "Ru 0.80 -8.34 -2.48", "Al -0.68 -6.24 -2.49", "Ru 0.85 0.20 -2.43", "Al -3.66 -4.07 -4.52", "Al -3.66 0.13 -4.54", "Al -0.70 2.24 -2.48", "Al 2.27 -1.93 -2.48", "Al -0.70 0.15 -4.51", "Al 2.27 -4.07 -4.49", "Ru -2.18 -6.17 -4.54", "Ru -2.18 -1.96 -4.54", "Ru -5.19 -4.06 -2.46", "Ru 0.79 -1.97 -4.53"]}, "run_times": ["the ground state of a slab in VASP, in PBEsol and then RPBE and then r²SCAN (68 atoms): 1,608 s on 16 vCPUs (Intel Xeon).", "a core hole of a slab in VASP, in PBEsol and then RPBE and then r²SCAN, 7 runs (68 atoms): 553 to 1,963 s each on 16 vCPUs (AMD EPYC)."]}